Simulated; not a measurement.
{"formula": "AgInO2", "space_group": "R-3m", "property": "relaxed structure and ground state", "method": {"name": "optB86b-vdW", "program": "VASP 6.6.1", "in_general": "The crystal is relaxed with density functional theory in VASP, a plane-wave PAW code, using optB86b-vdW, a nonlocal van der Waals functional, with spin. DFT starts from a learned potential's guess (PET-MAD or PET-OMat) where that lies near the starting structure, and from the starting structure too where the guess goes far. A few collinear magnetic orders are tried wherever a moment survives, and the relaxation keeps the starting symmetry unless such an order lowers it. All this is at 0 K, for perfectly ordered crystals, without zero-point energy, spin–orbit coupling or a Hubbard U. VASP gives the energies, forces and stresses, and our own optimiser moves the atoms and the cell, with the stress corrected for the finite cutoff."}, "structure": {"cell": {"a": 3.298, "c": 18.99}, "sites": [["Ag", "3a", 0, 0, 0], ["In", "3b", 0, 0, 0.5], ["O", "6c", 0, 0, 0.1096]], "relaxed_in": "optB86b-vdW", "starting_structure": "a measured one from the Crystallography Open Database", "before_relaxation": {"space_group": "R-3m", "cell": {"a": 3.277, "c": 18.878}, "sites": [["Ag", "3a", 0, 0, 0], ["In", "3b", 0, 0, 0.5], ["O", "6c", 0, 0, 0.11]]}}, "values": {"volume_Å3_per_atom": 14.91, "density_g_per_cm3": 7.09, "formation_energy_eV_per_atom": -1.152, "band_gap_eV": 0.3, "least_direct_gap_eV": 1.01, "magnetic_order": "none"}, "measured": ["Measured at an unlisted temperature: a = 3.277 Å and c = 18.878 Å (Köhler and Jansen, Journal of Solid State Chemistry, 1987; COD 1509397). The relaxed volume is 1.9% larger. In the measured cell, the relaxed fractional coordinates put every atom within 0.01 Å of its measured place."], "notes_on_the_results": {"notes": ["Relaxed AgInO₂: space group R-3m, 4 atoms in the primitive cell, 14.91 Å³ per atom, 7.09 g/cm³", "Neighbours: Ag has 2 O at 2.08 Å (180° apart). In has 6 O at 2.19 Å [InO₆ octahedron, angles 82 to 98°]. O has 1 Ag at 2.08 Å and 3 In at 2.19 Å. The shortest Ag–Ag distance is 3.30 Å, In–In 3.30 Å and Ag–In 3.69 Å.", "Formation energy: −1.152 eV per atom, from fcc Ag (space group Fm-3m), tetragonal In (space group I4/mmm) and O₂ molecules.", "Magnetism: no moments. No lower state came from starting with parallel or opposed spins.", "Band gap (optB86b-vdW): 0.30 eV, indirect, from a point near k = (0.12, 0.44, 1) to Γ. The least direct gap is 1.01 eV, at Γ. Here k is in the reciprocal axes of the conventional cell."]}, "run_times": {"this_calculation": ["VASP, optB86b-vdW single point, 6 runs: from 17 s (4 atoms, 100 k-points, spin-polarised, light settings) to 50 s (8 atoms, 100 k-points, spin-polarised, light settings) on 16 vCPUs, summing to 2.8 min.", "The learned potential PET-OMat, finite-difference Hessian to precondition DFT's relaxation (4 atoms): 7 s on 4 vCPUs (AMD EPYC).", "VASP, optB86b-vdW relaxation (4 atoms, 196 k-points, 3 steps): 57 s on 16 vCPUs (AMD EPYC).", "VASP, optB86b-vdW single point with band energies (4 atoms, 400 k-points, bands at 247 k-points): 46 s on 16 vCPUs (AMD EPYC).", "Together these used 73 vCPU-minutes."]}}